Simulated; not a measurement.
{"formula": "Zr3N2", "space_group": "R-3m", "property": "band gap", "method": {"name": "HSE06, without phonons or spin–orbit coupling", "program": "dft", "known_error": "In our tests HSE06 closed several narrow gaps, of up to 0.3 eV, and an optical one of 0.75 eV. A zero can also be false where the real crystal has a lower symmetry."}, "notes": ["The calculation keeps the crystal's symmetry, so it could miss a gap that needs orbitals or charges to order, or atoms to pair."], "structure": {"cell": {"a": 3.266, "c": 23.648}, "sites": [["Zr", "3a", 0, 0, 0], ["Zr", "6c", 0, 0, 0.2222], ["N", "6c", 0, 0, 0.3885]], "relaxed_in": "r²SCAN", "starting_structure": "a calculated one from the Alexandria database"}, "values": {"band_gap_eV": 0.0}, "ground_state": {"method": "r²SCAN", "program": "dft", "energy_above_hull_meV_per_atom": 14, "band_gap_eV": 0.0, "magnetic_order": "none"}, "run_times": {"this_property": ["HSE06 single point with band energies (5 atoms, 256 k-points, bands at 5 k-points): 14 s on 16 vCPUs (AMD EPYC)."]}}